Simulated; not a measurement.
{"formula": "KAu3Sn3", "space_group": "Pmmn", "property": "Mössbauer parameters", "of": {"nucleus": "197Au"}, "method": {"name": "r²SCAN", "program": "dft", "known_error": "Those of linear gold(I) were 11 to 38% too small, and those of square-planar gold(III) up to 1.9 mm/s off, most of all where the measured one is near zero."}, "notes": ["Spin–orbit coupling is left out, which can move the gradients at and beside Au and Sn. In our tests it moved some heavy elements' by next to nothing, and Bi's in Bi₂Se₃ by over half.", "The line was fitted to shifts from −1.47 to +2.45 mm/s, so one outside that range may be further off."], "structure": {"origin_choice": 2, "cell": {"a": 4.67, "b": 7.756, "c": 9.405}, "sites": [["K", "2a", 0.25, 0.25, 0.2359], ["Au", "2b", 0.25, 0.75, 0.4258], ["Au", "4e", 0.25, 0.0361, 0.9157], ["Sn", "2b", 0.25, 0.75, 0.1112], ["Sn", "4e", 0.25, 0.0464, 0.6213]], "relaxed_in": "r²SCAN", "starting_structure": "a measured one from the Crystallography Open Database"}, "values": {"sites": {"Au1": {"isomer_shift_mm_per_s": null, "quadrupole_splitting_mm_per_s": 1.08, "Vzz_1e21_V_per_m2": 9.41, "asymmetry": 0.74, "Vzz_axis": "along c (towards a neighbouring Sn)"}, "Au2": {"isomer_shift_mm_per_s": null, "quadrupole_splitting_mm_per_s": 1.62, "Vzz_1e21_V_per_m2": 15.3, "asymmetry": 0.06, "Vzz_axis": "at 78° to its shortest bond (to Sn)"}}}, "ground_state": {"method": "r²SCAN", "program": "dft", "energy_above_hull_meV_per_atom": 0, "magnetic_order": "none"}, "notes_on_the_results": {"notes": ["The parameters are for atoms at rest. Velocities are for the γ ray of 77.3 keV. The splitting has the sign of eQVzz, for the ground level's tabulated quadrupole moment Q of +547 mb (Stone, IAEA, INDC(NDS)-0833, 2021). A site's number counts its element's sites in the structure's order.", "At Au1 the isomer shift comes out as +3.03 mm/s.", "At Au2 the isomer shift comes out as +3.07 mm/s.", "By Löwdin's projections in the DFT code, Au1's d orbitals hold 9.61 electrons, and dxy + dx²−y² − (dxz + dyz)/2 − dz² is −0.05, with z along the axis of Vzz; Au2's d orbitals hold 9.72 electrons, and dxy + dx²−y² − (dxz + dyz)/2 − dz² is −0.04, with z along the axis of Vzz. These counts move charge from anions to cations, so they compare only between sites with like neighbours, and to about 0.03 electron. A positive imbalance makes Vzz more positive, but uneven p orbitals, which aren't counted, often outweigh it.", "The isomer shift is against a source in Pt, from the density at the nucleus by a straight line that is fitted to the measured shifts of 12 sites. It misses those by nearly a fifth of their range, so the shift isn't given as a value."]}, "run_times": {"this_property": ["r²SCAN single point with electric field gradients (14 atoms, 540 k-points): 68 s on 4 vCPUs (Intel Xeon).", "r²SCAN single point with electric field gradients on a coarser k-mesh as a check (14 atoms, 280 k-points): 83 s on 4 vCPUs (Intel Xeon).", "r²SCAN single point (14 atoms, 280 k-points): 19 s on 16 vCPUs (AMD EPYC).", "Together these used 15 vCPU-minutes."]}}